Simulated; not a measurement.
{"formula": "CeThTiN4", "space_group": "Cmcm", "property": "effective masses", "method": {"name": "r²SCAN without spin–orbit coupling or phonons, as the bare bands' conductivity masses, averaged over each edge's carriers at 300 K", "program": "The DFT code and BoltzTraP2 26.3.1", "known_error": "We have no test on f bands, whose masses depend strongly on the functional."}, "notes": ["A carrier's mass is the harmonic mean over directions.", "The distance to the next band is the least at one k-point, among the states within 0.1 eV of the edge.", "A density-of-states mass gives the effective density of states at 300 K, and can lie under the conductivity mass where a band isn't parabolic.", "In reality an actinide's 5f bands are much changed by spin–orbit coupling and by correlation, which are left out, so the figures for any edge that is made of them are only a rough guide.", "Coordinates of k are in the reciprocal axes of the conventional cell."], "caution": "Some of these results are doubtful; see the notes after them.", "values": {"electron_mass_mₑ": 2.5, "electron_masses_by_direction_mₑ": {"along a": 2.0, "along c": 2.5, "along b": 3.7}, "electron_density_of_states_mass_mₑ": 2.1, "effective_density_of_conduction_states_at_300_K_per_cm3": 7.5e+19, "conduction_bottom_at": "zone-boundary point k = (0, 1, 0)", "distance_to_the_next_conduction_band_eV": 0.0, "hole_mass_mₑ": 0.38, "hole_masses_by_direction_mₑ": {"along a": 0.22, "along c": 0.36, "along b": 2.1}, "hole_density_of_states_mass_mₑ": 0.95, "effective_density_of_valence_states_at_300_K_per_cm3": 2.3e+19, "valence_top_at": "Γ", "distance_to_the_next_valence_band_eV": 0.0}, "structure": {"cell": {"a": 5.533, "b": 12.312, "c": 5.557}, "sites": [["Ce", "4c", 0, 0.1055, 0.25], ["Th", "4c", 0, 0.3877, 0.25], ["Ti", "4c", 0, 0.7422, 0.25], ["N", "4c", 0, 0.5762, 0.25], ["N", "4c", 0, 0.9312, 0.25], ["N", "8d", 0.25, 0.25, 0]], "relaxed_in": "r²SCAN", "starting_structure": "a calculated one from the Alexandria database"}, "ground_state": {"method": "r²SCAN", "program": "dft", "energy_above_hull_meV_per_atom": 34, "magnetic_order": "none"}, "notes_on_the_results": {"notes": ["The gap of these bands, 0.38 eV, is well under HSE06's with spin–orbit coupling, 1.04, so a light band's mass is probably too light.", "The conduction band may be cerium's 4f, which r²SCAN misplaces.", "The remaining notes are on the crystal's structure and ground state.", "In r²SCAN, a gap as narrow as this crystal's is often half the real one, or less."]}, "run_times": {"this_property": ["r²SCAN single point with band energies, 6 runs (14 atoms, 144 k-points): from 14 s (bands at 253 k-points) to 22 s (bands at 320 k-points) on 16 vCPUs (Intel Xeon), summing to 1.9 min.", "r²SCAN single point with band energies (14 atoms, 144 k-points, bands at 1 k-point): 27 s on 4 vCPUs (Intel Xeon).", "BoltzTraP2, band interpolation and Boltzmann transport (14 atoms, 12 bands, 765 irreducible k-points): 39 s on 4 vCPUs (AMD EPYC).", "Together these used 34 vCPU-minutes."]}}